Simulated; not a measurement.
{"formula": "SCl2", "space_group": "P2_12_12_1", "property": "relaxed structure and formation energy", "method": {"name": "r²SCAN+rVV10", "program": "dft", "known_error": "On crystals of molecules or chains in our tests, it missed measured formation enthalpies by 0.07 eV per atom and volumes by 3% on average. Its competing phases and elements may have used any of our builds. Put on one zero, their energies agreed within 0.13 meV per atom in nine of ten, but about one magnetic run in fifty ended in another state."}, "notes": ["The hull is built from a list of measured and predicted phases of these elements, in the same method. Most of those were relaxed by a learned potential and then loosely by DFT, which in a few left the potential's cell as it was.", "The cohesive energy is relative to free atoms, and not to free molecules.", "A label such as S1 counts that element's sites, in the structure's order.", "Our list of phases has no other structure of this formula, so none was compared.", "In a crystal of molecules, the gap in r²SCAN+rVV10 was typically 35 to 45% narrower than by G₀W₀ in our tests."], "structure": {"cell": {"a": 3.936, "b": 9.079, "c": 16.91}, "sites": [["S", "4a", 0.129, 0.2088, 0.3553], ["S", "4a", 0.2343, 0.3031, 0.8096], ["Cl", "4a", 0.0289, 0.2974, 0.921], ["Cl", "4a", 0.0229, 0.5199, 0.0917], ["Cl", "4a", 0.0587, 0.4983, 0.7669], ["Cl", "4a", 0.0686, 0.8646, 0.0733]], "relaxed_in": "r²SCAN+rVV10", "before_relaxation": {"source": "a measured one from the Crystallography Open Database", "space_group": "P2_12_12_1", "cell": {"a": 4.002, "b": 9.188, "c": 17.505}, "sites": [["S", "4a", 0.1265, 0.2163, 0.3572], ["S", "4a", 0.2142, 0.2927, 0.8164], ["Cl", "4a", 0.0191, 0.2944, 0.9227], ["Cl", "4a", 0.027, 0.5273, 0.0958], ["Cl", "4a", 0.0504, 0.4828, 0.7728], ["Cl", "4a", 0.0603, 0.8644, 0.0702]]}}, "values": {"formation_energy_eV_per_atom": -0.251, "energy_above_hull_meV_per_atom": 61, "cohesive_energy_eV_per_atom": 2.15, "band_gap_eV": 2.24, "gap_is_direct": false, "least_direct_gap_eV": 2.31, "density_g_per_cm3": 2.26, "volume_Å3_per_atom": 25.18, "magnetic_order": "none", "dimensions_of_bonding": 0, "is_polar": false, "nearest_neighbours_Å": {"S–Cl": 2.02}, "neighbours": {"S1": "2 Cl at 2.02 and 2.03 Å (102° apart)", "S2": "2 Cl at 2.03 and 2.05 Å (102° apart)", "Cl1": "1 S at 2.05 Å", "Cl2": "1 S at 2.03 Å", "Cl3": "1 S at 2.03 Å", "Cl4": "1 S at 2.02 Å"}, "lowest_mixture_of_other_formulas": [{"formula": "SCl4", "space_group": "C2/c", "share_of_atoms": 0.556, "formation_energy_eV_per_atom": -0.347, "structure_is_by_analogy": true}, {"formula": "S2Cl2", "space_group": "Fdd2", "share_of_atoms": 0.444, "formation_energy_eV_per_atom": -0.269, "structure_is_from": "the Materials Project"}], "energy_above_that_mixture_meV_per_atom": 61}, "measured": ["The calculation began from the structure of COD 7222754 (Zeitschrift für Naturforschung B 39, 305, 1984)."], "notes_on_the_results": {"notes": ["DFT reaches this structure both by itself and after a learned potential has taken the relaxation's first steps. No distortion of lower symmetry was looked for, except any that an order of spins or orbitals brings, so the crystal may be unstable against one.", "Its volume ends 6% smaller than in the measured structure from which it began. The calculation leaves out thermal and zero-point expansion.", "The strongest bonds, judged by their lengths, form separate SCl₂ groups, and the shortest contact between those is S–S at 3.19 Å.", "The formation energy is relative to orthorhombic S₈ and Cl₂ molecules.", "No moments survive from a start with parallel spins.", "The band gap is indirect, from the zone-boundary point k = (0.5, 0.5, 0) to Γ. The least direct gap lies at a point near k = (0.09, 0, 0). Here k is in the reciprocal axes of the conventional cell."]}, "run_times": {"relaxation_and_ground_state": ["The learned potential PET-MAD, first guess at the structure, which DFT may not use (24 atoms): 15 s on 4 vCPUs (AMD EPYC).", "r²SCAN+rVV10 single point, 2 runs (24 atoms, 16 k-points, spin-polarised): 16 to 19 s each on 16 vCPUs (Intel Xeon).", "r²SCAN+rVV10 relaxation, 5 runs (24 atoms): from 11 s (16 k-points, 2 steps) to 27 s (16 k-points, 11 steps) on 16 vCPUs (Intel Xeon), summing to 94 s.", "r²SCAN+rVV10 single point with band energies, 2 runs (24 atoms, 16 k-points): 13 s (bands at 26 k-points) and 32 s (bands at 43 k-points) on 16 vCPUs (Intel Xeon).", "Together these used 47 vCPU-minutes."]}}